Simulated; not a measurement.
{"series": "Metals at charge +1 in amorphous Zn₂SiO₄", "what_changes": "the metal", "about": "These values are gathered from the members' own records, and the series may have further members that aren't given here. A pair of members is compared in the methods that have both. The methods disagree on it if two put it in opposite orders, each by more than any stated margin, and it's otherwise too close to tell if one is within that margin. Signs are counted likewise. A percentage is null where the mean size is within the margin. Agreement between methods doesn't show that they're right.", "quantities": [{"quantity": "the barrier to moving 10 Å from the lowest site, in eV", "methods_and_checks": ["Plane-wave PAW DFT, at Γ, as means over one to four periodic amorphous cells. The cells were quenched by a learned potential, or built by bond switching with an assumed chemistry and annealed by one, and then relaxed by DFT. r²SCAN found the structures. The other methods are single points at its lowest sites and its one or two highest tops, and may themselves prefer others. DD-PBE0 is PBE0 with 1/ε∞ of exact exchange. The guest is one added atom, and a charge is the whole cell's. The barriers missed their check, as singly charged ions' barriers in SiO₂ and As₂Se₃ were about a quarter too low, and most other films and charges are unchecked. Cells scatter by about 20%, and barriers over 2.8 eV are usually too high, as lower chains are missed."], "members": [{"member": "Li", "note": "r²SCAN's cells give 1.30 and 0.95. Some have doubts on their state or path.", "r²SCAN": 1.13, "r²SCAN+rVV10": 1.12, "PBEsol": 1.06, "HSE06": 1.15, "DD-PBE0": 1.17}, {"member": "Na", "note": "Some have doubts on their state or path.", "r²SCAN": 1.95, "r²SCAN+rVV10": 1.94, "PBEsol": 1.82, "HSE06": 1.98, "DD-PBE0": 1.98}, {"member": "Al", "note": "Some have doubts on their state or path.", "r²SCAN": 3.76, "r²SCAN+rVV10": 3.75, "HSE06": 3.89, "DD-PBE0": 4.03}, {"member": "K", "note": "Some have doubts on their state or path.", "r²SCAN": 2.55, "r²SCAN+rVV10": 2.54, "PBEsol": 2.4, "HSE06": 2.62, "DD-PBE0": 2.68}, {"member": "Ti", "note": "Some have doubts on their state or path.", "r²SCAN": 3.71, "r²SCAN+rVV10": 3.73, "PBEsol": 3.55, "HSE06": 3.83, "DD-PBE0": 3.87}, {"member": "Cu", "r²SCAN": 1.74, "r²SCAN+rVV10": 1.73, "PBEsol": 1.65, "HSE06": 1.72, "DD-PBE0": 1.78}, {"member": "Rb", "note": "Some have doubts on their state or path.", "r²SCAN": 3.07, "r²SCAN+rVV10": 3.03, "PBEsol": 2.81, "HSE06": 3.15, "DD-PBE0": 3.17}, {"member": "Rh", "PBEsol": 2.87, "HSE06": 2.87, "DD-PBE0": 2.83}, {"member": "Ag", "r²SCAN": 1.75, "r²SCAN+rVV10": 1.73, "PBEsol": 1.62, "HSE06": 1.88, "DD-PBE0": 1.92}, {"member": "Cs", "note": "Some have doubts on their state or path.", "r²SCAN": 4.0, "r²SCAN+rVV10": 3.98, "PBEsol": 3.58, "HSE06": 4.05, "DD-PBE0": 4.04}, {"member": "Ta", "note": "Some have doubts on their state or path.", "r²SCAN": 5.53, "r²SCAN+rVV10": 5.51, "PBEsol": 5.03, "HSE06": 5.59, "DD-PBE0": 5.69}, {"member": "Ir", "note": "Some have doubts on their state or path.", "r²SCAN+rVV10": 3.41, "PBEsol": 3.38, "HSE06": 3.56, "DD-PBE0": 3.65}, {"member": "Au", "note": "Some have doubts on their state or path.", "r²SCAN": 2.53, "r²SCAN+rVV10": 2.52, "PBEsol": 2.38, "HSE06": 2.63, "DD-PBE0": 2.64}]}]}